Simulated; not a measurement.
{"formula": "Sc2NiPt2Zn", "space_group": "Ibam", "property": "plasma frequency and Fermi velocity", "method": {"name": "r²SCAN", "program": "The DFT code and BoltzTraP2 26.3.1", "known_error": "In our tests on 28 metals, its plasma frequencies missed the measured ones by 13% in the median and were mostly too high, most of all in the magnets Fe and FeSn, at 1.7 and 2.6 times the measured."}, "notes": ["BoltzTraP2 interpolated the bands from 484 irreducible k-points. The sums over the Fermi surface are at 300 K, without spin–orbit coupling. The plasma frequency is Drude's, unscreened. All electrons are taken to have one mean free path λ, which isn't calculated. Correlations that make electrons heavier are left out."], "values": {"plasma_frequency_eV": 3.19, "rms_fermi_velocity_1e5_m_per_s": 4.31, "resistivity_times_mean_free_path_1e-16_ohm_m2": 22.7, "lowest_plasma_frequency_eV": 2.14, "highest_plasma_frequency_eV": 3.76, "resistivity_times_mean_free_path_along_best_axis_1e-16_ohm_m2": 17.6, "resistivity_times_mean_free_path_along_worst_axis_1e-16_ohm_m2": 41.4}, "structure": {"cell": {"a": 5.357, "b": 13.896, "c": 5.374}, "sites": [["Sc", "8j", 0.2445, 0.3247, 0], ["Ni", "4a", 0, 0, 0.25], ["Pt", "8j", 0.2446, 0.1273, 0], ["Zn", "4b", 0.5, 0, 0.25]], "relaxed_in": "r²SCAN", "starting_structure": "a calculated one from the Alexandria database"}, "ground_state": {"method": "r²SCAN", "program": "dft", "energy_above_hull_meV_per_atom": 77, "magnetic_order": "none"}, "notes_on_the_results": {"notes": ["The plasma frequency is 3.76 eV along a, 3.43 along c and 2.14 along b, with a root mean square of 3.19. On their own k-mesh, these sums have 0.35 states per eV and atom at the Fermi level.", "The resistivity times λ is 17.6 × 10⁻¹⁶ Ω m² along a, 19.5 along c and 41.4 along b, with a harmonic mean of 22.7."]}, "run_times": {"this_property": ["r²SCAN single point with band energies, 5 runs (12 atoms, 240 k-points): from 13 s (bands at 77 k-points) to 31 s (bands at 320 k-points) on 16 vCPUs, summing to 1.7 min.", "BoltzTraP2, band interpolation and Boltzmann transport, 3 runs (12 atoms, 7 bands): from 3 s (77 irreducible k-points) to 4 s (484 irreducible k-points) on 4 vCPUs (AMD EPYC), summing to 10 s.", "Together these used 28 vCPU-minutes."]}}